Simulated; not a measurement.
{"material": "amorphous SiO₂/largely crystalline HfO₂ with an oxide layer of 75% Th and 25% Ba", "family": "dipole layers between amorphous silica and largely crystalline hafnia", "design": {"dopant": "Th", "codopant": "Ba", "share": 25}, "added_cations_1e14_per_cm2": {"Ba": 1.81, "Th": 5.44}, "method": "Learned potentials made this structure. NEP89 quenched the two films, and PET-MAD relaxed them, and then, with every mass set to 25 u, melted the middle of the stack at 5000 K, held it at 3200 K for 4.5 ps, cooled it to 1400 K in 9 ps and then to 100 K, and relaxed it. r²SCAN at 500 eV (PAW, Γ point, dipole correction) then relaxed it for up to 12 steps, towards 0.12 eV/Å. Atoms tagged 0 stayed where the potentials put them, and those tagged 2 moved as one body. The undoped stacks' and crystalline oxides' values were calculated beforehand in the DFT code, with the same PAW files. A threshold shift is the vacuum step of a blank, which is the same stack with a layer of HfO₂, less this stack's.", "check_against_measurements": "This method missed its check: for six elements, differences between mean shifts were 0.32 V off, where 0.25 was allowed and predicting no change gives 0.44. That supports a large change's direction, and not its size. The other quantities are unchecked. No measured shift was compared for Ba. No measured shift was compared for Th.", "limits": "There is no silicon channel, gate metal or fixed charge, and the layer was put at the interface by hand. The potentials have no explicit long-range electrostatics. PET-MAD's energies favour large dipoles more than r²SCAN's do, so it probably exaggerates differences between layers. The slab's free faces can set its gap. The melt's height is fixed by an assumed volume for each oxide, which the added thickness mostly repeats.", "note": "This is one small glass. Its step scatters from glass to glass by 0.6 to 1.2 V, depending on the layer, so only the mean of many is a prediction. A state's shares are as the DFT code divides it among the atoms, and another division would give other shares.", "zero_of_the_shifts": "The blank only adds HfO₂ to HfO₂, which should shift nothing, yet its vacuum step lies 0.26 ± 0.05 V from that of the stack with no layer, for an unknown cause. So the zero of these shifts is unsure by about that much, and those from the blank were mostly more negative than the measured ones.", "threshold_shift_of_all_cells_V": {"mean": -0.793, "standard_error": 0.072, "cells": 128, "mean_from_the_stack_with_no_layer": -0.529}, "r2SCAN": {"vacuum_step_hafnia_less_silica_eV": 0.119, "slab_gap_eV": 3.81, "highest_filled_state_shares": {"O": 0.95, "Si": 0.0, "Hf": 0.04, "Th": 0.01, "Ba": 0.0}, "lowest_empty_state_shares": {"O": 0.71, "Si": 0.25, "Hf": 0.0, "Th": 0.01, "Ba": 0.03}, "threshold_shift_V": -2.025, "largest_force_left_eV_per_angstrom": 0.099, "dopants": {"Ba": {"effective_coordination_number": 4.66, "oxygen_bond_angstrom": 2.644, "share_of_its_oxygens_on_Si": 0.7, "share_of_its_oxygens_on_Hf": 0.3}, "Th": {"effective_coordination_number": 5.8, "oxygen_bond_angstrom": 2.338, "share_of_its_oxygens_on_Si": 0.35, "share_of_its_oxygens_on_Hf": 0.62}}, "Si_O_Si_bridges": 40, "oxygens_on_one_Si": 15, "O_O_bonds": 0}, "structure_from_the_learned_potentials": {"cell_angstrom": [10.5, 10.5, 30.0], "elements": "O O O O O Si O Si O O O O Si O Si O Si O Si O O O O Si O Si Si Si O Si O O O Si O Si Si O Si Si O O Si O O Si O Si O O O O O O O Si Si O O O O Si O O O O O O Si O O Si O Hf O O O O Hf Hf O O Hf O O Hf O O Hf O Hf O O O O O Hf O Hf O O O O O O O Hf O O O Hf Hf Hf O O Hf O Hf Hf O O O Hf Hf Hf O O O O O O Hf Hf Hf O O Hf O O O O O O Hf Th O O O Th Th Ba O Ba O O O O O O O Th O Th O O Th", "tags": "0001011101010110011000000001011011100000001011011100110001011111101111011222212112112211212122221211222212212112211212122211112221121112111112121111111111111111111111", "positions_angstrom": [[1.98, 3.914, 8.067], [7.871, 2.614, 8.185], [5.545, 5.747, 6.689], [4.762, 2.485, 16.226], [4.013, 0.08, 6.109], [3.683, 4.012, 12.217], [4.515, 3.915, 13.555], [1.281, 5.742, 11.52], [9.98, 6.447, 5.307], [7.84, 6.019, 13.882], [4.756, 4.007, 8.456], [4.579, 0.358, 11.689], [0.583, 4.335, 8.796], [6.166, 9.012, 10.624], [3.152, 1.071, 12.038], [0.914, 9.46, 9.046], [7.845, 2.907, 6.57], [2.28, 4.851, 12.468], [2.239, 10.23, 9.588], [8.814, 4.104, 6.048], [8.344, 1.584, 5.734], [6.611, 7.559, 8.366], [1.002, 4.284, 5.653], [5.262, 9.753, 6.725], [1.362, 9.98, 6.532], [8.335, 0.04, 6.257], [10.143, 5.045, 6.147], [9.616, 2.114, 14.297], [5.351, 8.254, 6.101], [8.39, 4.843, 14.809], [2.809, 0.931, 13.582], [2.798, 0.661, 8.36], [0.235, 6.306, 12.566], [5.934, 10.027, 11.908], [3.272, 2.611, 11.569], [9.176, 7.733, 5.945], [5.084, 4.227, 6.887], [10.095, 8.07, 7.242], [2.203, 3.553, 6.479], [0.196, 9.522, 7.598], [6.27, 3.27, 6.319], [4.989, 9.603, 8.312], [5.162, 1.591, 17.525], [9.394, 0.018, 7.512], [7.171, 0.576, 11.923], [5.226, 5.052, 9.658], [2.123, 1.965, 6.174], [3.419, 7.677, 10.825], [9.002, 1.188, 15.456], [8.306, 2.838, 10.874], [6.756, 10.362, 6.596], [8.835, 9.25, 5.328], [3.254, 9.035, 9.981], [3.455, 9.458, 15.545], [10.26, 2.956, 8.969], [2.582, 0.539, 6.761], [6.294, 7.138, 6.818], [4.614, 7.033, 9.758], [7.734, 7.048, 6.138], [7.346, 4.494, 16.006], [9.093, 0.793, 10.086], [8.533, 1.317, 11.561], [9.759, 5.262, 15.626], [2.116, 6.784, 10.621], [2.023, 0.51, 10.978], [10.331, 5.324, 7.75], [4.417, 4.817, 11.007], [0.556, 4.894, 10.316], [8.881, 2.278, 9.392], [6.751, 5.26, 9.72], [3.7, 4.014, 6.07], [5.567, 8.402, 9.268], [5.109, 10.027, 20.36], [1.766, 7.349, 23.165], [5.263, 0.666, 24.693], [0.015, 0.98, 22.867], [5.262, 3.473, 24.631], [1.414, 4.771, 20.693], [8.766, 2.099, 23.16], [6.867, 3.217, 20.307], [6.704, 7.825, 18.936], [1.763, 0.666, 24.688], [3.405, 4.304, 20.826], [3.678, 1.004, 18.037], [5.267, 8.726, 24.639], [5.267, 7.35, 23.17], [4.053, 8.422, 18.4], [3.419, 6.124, 19.741], [3.516, 10.015, 24.264], [1.564, 7.672, 20.987], [0.017, 10.017, 24.263], [2.514, 4.085, 16.221], [3.515, 0.981, 22.873], [8.766, 5.914, 24.69], [5.261, 5.913, 24.693], [7.02, 8.758, 22.688], [3.626, 1.179, 20.062], [0.015, 6.233, 22.871], [0.097, 9.654, 20.502], [5.306, 7.5, 21.047], [1.764, 5.913, 24.686], [3.515, 6.233, 22.87], [1.762, 3.474, 24.626], [7.015, 6.234, 22.878], [4.769, 5.56, 17.582], [3.509, 3.503, 22.676], [0.013, 4.762, 24.255], [2.36, 10.069, 20.308], [0.015, 8.754, 22.685], [8.957, 7.518, 21.04], [0.059, 2.935, 20.35], [3.512, 4.763, 24.257], [5.264, 2.099, 23.164], [0.312, 6.125, 18.534], [8.648, 2.513, 18.42], [7.017, 10.016, 24.269], [5.099, 2.214, 21.097], [1.764, 2.098, 23.157], [6.884, 9.018, 20.602], [1.769, 8.724, 24.634], [8.764, 3.475, 24.629], [0.01, 3.504, 22.672], [2.156, 4.898, 18.16], [6.016, 8.848, 17.295], [0.003, 6.275, 20.471], [0.103, 0.98, 19.724], [7.014, 3.507, 22.678], [7.016, 0.984, 22.879], [8.767, 8.726, 24.642], [2.195, 6.508, 16.904], [0.739, 7.944, 15.26], [7.014, 4.764, 24.262], [5.529, 6.117, 19.329], [3.516, 8.372, 20.368], [0.164, 9.004, 18.686], [8.77, 0.667, 24.69], [4.423, 8.291, 14.293], [2.036, 2.247, 21.042], [5.421, 4.735, 20.808], [5.923, 2.288, 18.751], [8.632, 2.338, 21.085], [3.524, 8.757, 22.683], [9.346, 4.649, 20.215], [8.767, 7.352, 23.17], [9.241, 0.46, 17.722], [0.98, 0.353, 16.704], [6.016, 9.225, 13.292], [0.632, 2.566, 14.615], [9.033, 4.599, 17.872], [1.874, 8.716, 17.1], [8.396, 5.402, 11.51], [6.016, 0.299, 17.089], [8.523, 8.555, 14.596], [3.82, 7.937, 12.32], [5.86, 7.803, 15.632], [8.014, 9.17, 16.966], [8.499, 10.006, 20.075], [0.624, 3.527, 18.381], [3.658, 6.463, 14.597], [8.743, 3.496, 13.929], [1.398, 5.908, 14.846], [9.511, 1.298, 12.827], [2.429, 1.685, 15.673], [7.077, 4.835, 19.001], [3.335, 3.423, 19.099], [4.994, 4.764, 15.639]]}, "structure_after_r2SCAN": {"cell_angstrom": [10.5, 10.5, 30.0], "elements": "O O O O O Si O Si O O O O Si O Si O Si O Si O O O O Si O Si Si Si O Si O O O Si O Si Si O Si Si O O Si O O Si O Si O O O O O O O Si Si O O O O Si O O O O O O Si O O Si O Hf O O O O Hf Hf O O Hf O O Hf O O Hf O Hf O O O O O Hf O Hf O O O O O O O Hf O O O Hf Hf Hf O O Hf O Hf Hf O O O Hf Hf Hf O O O O O O Hf Hf Hf O O Hf O O O O O O Hf Th O O O Th Th Ba O Ba O O O O O O O Th O Th O O Th", "tags": "0001011101010110011000000001011011100000001011011100110001011111101111011222212112112211212122221211222212212112211212122211112221121112111112121111111111111111111111", "positions_angstrom": [[1.98, 3.914, 8.067], [7.871, 2.614, 8.185], [5.545, 5.747, 6.689], [4.54, 2.391, 16.144], [4.013, 0.08, 6.109], [3.709, 3.953, 12.144], [4.515, 3.833, 13.49], [1.291, 5.694, 11.496], [9.98, 6.447, 5.307], [7.667, 6.064, 13.722], [4.756, 4.007, 8.456], [4.475, 0.217, 11.813], [0.583, 4.335, 8.796], [6.126, 8.978, 10.629], [3.109, 1.076, 12.048], [0.914, 9.46, 9.046], [7.845, 2.907, 6.57], [2.272, 4.738, 12.37], [2.246, 10.217, 9.592], [8.814, 4.104, 6.048], [8.344, 1.584, 5.734], [6.611, 7.559, 8.366], [1.002, 4.284, 5.653], [5.262, 9.753, 6.725], [1.362, 9.98, 6.532], [8.335, 0.04, 6.257], [10.143, 5.045, 6.147], [9.43, 2.224, 14.261], [5.351, 8.254, 6.101], [8.198, 4.907, 14.682], [2.639, 1.094, 13.56], [2.798, 0.661, 8.36], [0.251, 6.275, 12.536], [5.885, 9.967, 11.944], [3.388, 2.552, 11.434], [9.176, 7.733, 5.945], [5.084, 4.227, 6.887], [10.095, 8.07, 7.242], [2.203, 3.553, 6.479], [0.196, 9.522, 7.598], [6.27, 3.27, 6.319], [4.989, 9.603, 8.312], [4.957, 1.428, 17.39], [9.394, 0.018, 7.512], [7.056, 0.589, 11.856], [5.242, 5.069, 9.639], [2.123, 1.965, 6.174], [3.41, 7.612, 10.763], [8.83, 1.396, 15.491], [8.242, 2.858, 10.85], [6.756, 10.362, 6.596], [8.835, 9.25, 5.328], [3.247, 8.99, 9.942], [3.442, 9.261, 15.413], [10.26, 2.956, 8.969], [2.582, 0.539, 6.761], [6.294, 7.138, 6.818], [4.596, 6.992, 9.67], [7.734, 7.048, 6.138], [7.176, 4.506, 15.872], [9.055, 0.808, 10.101], [8.426, 1.337, 11.553], [9.551, 5.353, 15.496], [2.104, 6.728, 10.562], [2.001, 0.487, 10.972], [10.331, 5.324, 7.75], [4.455, 4.84, 10.997], [0.519, 4.884, 10.302], [8.873, 2.291, 9.405], [6.767, 5.267, 9.638], [3.7, 4.014, 6.07], [5.55, 8.389, 9.262], [4.963, 9.881, 20.26], [1.612, 7.205, 23.042], [5.109, 0.522, 24.57], [-0.139, 0.835, 22.743], [5.108, 3.329, 24.508], [1.265, 4.625, 20.449], [8.612, 1.955, 23.037], [6.762, 3.062, 20.135], [6.568, 7.693, 18.816], [1.609, 0.522, 24.565], [3.283, 4.13, 20.699], [3.476, 0.84, 17.914], [5.113, 8.582, 24.516], [5.112, 7.206, 23.046], [3.924, 8.3, 18.304], [3.268, 5.999, 19.686], [3.362, 9.871, 24.141], [1.387, 7.532, 20.856], [-0.137, 9.873, 24.139], [2.356, 4.088, 16.125], [3.361, 0.836, 22.75], [8.612, 5.77, 24.567], [5.107, 5.768, 24.569], [6.865, 8.614, 22.564], [3.491, 1.024, 19.952], [-0.139, 6.088, 22.747], [-0.003, 9.497, 20.372], [5.173, 7.351, 20.928], [1.61, 5.769, 24.563], [3.361, 6.089, 22.747], [1.608, 3.329, 24.502], [6.861, 6.09, 22.754], [4.518, 5.446, 17.538], [3.355, 3.359, 22.552], [-0.141, 4.618, 24.132], [2.209, 9.914, 20.176], [-0.139, 8.609, 22.561], [8.766, 7.38, 20.914], [-0.112, 2.789, 20.213], [3.357, 4.619, 24.133], [5.11, 1.954, 23.04], [0.048, 5.988, 18.432], [8.434, 2.429, 18.483], [6.862, 9.872, 24.145], [4.932, 2.092, 20.97], [1.61, 1.954, 23.034], [6.769, 8.872, 20.488], [1.614, 8.58, 24.511], [8.61, 3.33, 24.506], [-0.144, 3.36, 22.549], [1.986, 4.856, 18.137], [5.877, 8.707, 17.187], [-0.192, 6.128, 20.37], [-0.031, 0.84, 19.591], [6.859, 3.363, 22.554], [6.861, 0.84, 22.756], [8.613, 8.581, 24.519], [1.98, 6.487, 16.905], [0.637, 7.938, 15.183], [6.859, 4.62, 24.138], [5.388, 5.983, 19.226], [3.378, 8.215, 20.271], [0.045, 8.884, 18.553], [8.616, 0.523, 24.567], [4.431, 8.111, 14.231], [1.893, 2.109, 20.911], [5.286, 4.571, 20.657], [5.743, 2.081, 18.622], [8.492, 2.17, 20.99], [3.37, 8.612, 22.56], [9.155, 4.503, 20.127], [8.612, 7.208, 23.047], [9.097, 0.388, 17.668], [0.794, 0.299, 16.587], [6.055, 9.124, 13.29], [0.429, 2.749, 14.549], [8.887, 4.471, 17.75], [1.818, 8.729, 16.999], [8.401, 5.426, 11.446], [5.775, 0.144, 16.884], [8.514, 8.461, 14.572], [3.868, 7.812, 12.24], [5.805, 7.554, 15.588], [7.865, 9.121, 16.882], [8.359, 9.868, 19.936], [0.455, 3.391, 18.197], [3.531, 6.343, 14.532], [8.55, 3.565, 13.789], [1.262, 5.875, 14.835], [9.368, 1.318, 12.845], [2.164, 1.801, 15.665], [6.917, 4.705, 18.83], [3.182, 3.308, 18.947], [4.845, 4.676, 15.597]]}, "run_times": ["melt and quench of 2 cells with the learned potential PET-MAD, 64 runs (166 atoms): 2,287 to 4,981 s each on 4 vCPUs (AMD EPYC, Intel Xeon).", "r²SCAN relaxation, 128 runs (166 atoms): 161 to 1,592 s each on 16 vCPUs (AMD EPYC, Intel Xeon).", "HSE06 single point, 4 runs (166 atoms): 442 to 631 s each on 16 vCPUs (AMD EPYC)."]}